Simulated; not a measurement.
{"formula": "C13H20O5", "space_group": "P2_1", "property": "spin–orbit splittings at the band edges", "method": {"name": "r²SCAN with spin–orbit coupling", "program": "dft", "known_error": "In our tests on 11 semiconductors with no atom heavier than tellurium, r²SCAN's split-off energies were typically 5% under the measured ones (in Carrier and Wei, arXiv:cond-mat/0403409), while its gaps are usually too narrow, and its spin splittings have had only one test against measurement (Sakano et al., arXiv:1205.3005)."}, "notes": ["The bands, and so the gap, were made self-consistent with spin–orbit coupling, with no atom moved.", "Coordinates of k are in the reciprocal axes of the conventional cell.", "The remaining notes are on the crystal's structure and ground state.", "In a crystal of molecules, the gap in r²SCAN+rVV10 was typically 35 to 45% narrower than by G₀W₀ in our tests."], "structure": {"cell": {"a": 9.088, "b": 7.203, "c": 9.281, "beta": 97.05}, "sites": [["C", "2a", 0.0242, 0.0105, 0.3168], ["C", "2a", 0.0269, 0.8364, 0.072], ["C", "2a", 0.1125, 0.9373, 0.1982], ["C", "2a", 0.1394, 0.5, 0.7354], ["C", "2a", 0.129, 0.1509, 0.6839], ["C", "2a", 0.1835, 0.3045, 0.7886], ["C", "2a", 0.2535, 0.446, 0.2576], ["C", "2a", 0.3406, 0.6797, 0.6806], ["C", "2a", 0.3502, 0.2809, 0.8348], ["C", "2a", 0.3727, 0.3107, 0.3133], ["C", "2a", 0.389, 0.7943, 0.5578], ["C", "2a", 0.441, 0.454, 0.8823], ["C", "2a", 0.4736, 0.5727, 0.7548], ["H", "2a", 0.0087, 0.1498, 0.658], ["H", "2a", 0.0477, 0.932, 0.4178], ["H", "2a", 0.0528, 0.1553, 0.3413], ["H", "2a", 0.1617, 0.5917, 0.8292], ["H", "2a", 0.163, 0.0166, 0.7312], ["H", "2a", 0.1683, 0.0496, 0.1475], ["H", "2a", 0.1777, 0.17, 0.5831], ["H", "2a", 0.1594, 0.375, 0.1975], ["H", "2a", 0.2007, 0.8423, 0.2422], ["H", "2a", 0.2172, 0.5193, 0.3498], ["H", "2a", 0.3032, 0.7745, 0.7616], ["H", "2a", 0.2987, 0.8831, 0.5094], ["H", "2a", 0.2981, 0.545, 0.1851], ["H", "2a", 0.3353, 0.2122, 0.3929], ["H", "2a", 0.3603, 0.1806, 0.9236], ["H", "2a", 0.3874, 0.5375, 0.9597], ["H", "2a", 0.3984, 0.2149, 0.7452], ["H", "2a", 0.425, 0.7027, 0.4744], ["H", "2a", 0.4525, 0.909, 0.0603], ["H", "2a", 0.4837, 0.983, 0.327], ["O", "2a", 0.1129, 0.2804, 0.9222], ["O", "2a", 0.0818, 0.8048, 0.9616], ["O", "2a", 0.2225, 0.5618, 0.6239], ["O", "2a", 0.4154, 0.2075, 0.1961], ["O", "2a", 0.4933, 0.4133, 0.3844]], "relaxed_in": "r²SCAN+rVV10", "starting_structure": "a measured one from the Crystallography Open Database"}, "values": {"r²SCAN_gap_without_the_coupling_eV": 5.12, "r²SCAN_gap_with_the_coupling_eV": 5.11, "valence_top_at": "zone-boundary point k = (0, 0, 0.5)", "conduction_bottom_at": "near k = (0.5, 0.17, 0)", "valence_spin_splitting_meV": 0, "valence_spin_splitting_coefficient_α_eV_Å": "under 0.05", "conduction_spin_splitting_meV": 0, "conduction_spin_splitting_coefficient_α_eV_Å": "under 0.05"}, "ground_state": {"method": "r²SCAN+rVV10", "program": "dft", "energy_above_hull_meV_per_atom": 170, "magnetic_order": "none"}, "notes_on_the_results": {"notes": ["Without the coupling, neither edge is a threefold level that lies clear of the other bands, so no split-off energy is given.", "Spins at the valence edge: the band's two branches lie within 1 meV of each other. Near the zone-boundary point k = (0, 0, 0.5) they have no splitting that is linear in k, or one with a coefficient under 0.05 eV Å.", "Spins at the conduction edge: the band's two branches lie within 1 meV of each other. Near the zone-boundary point k = (0.5, 0, 0) they have no splitting that is linear in k, or one with a coefficient under 0.05 eV Å.", "The remaining notes are on the crystal's structure and ground state.", "Its volume ends 6% smaller than in the measured structure from which it began. The calculation leaves out thermal and zero-point expansion."]}, "run_times": {"this_property": ["r²SCAN single point, 2 runs (76 atoms): 16 s (16 k-points) and 49 s (75 k-points) on 16 vCPUs (Intel Xeon).", "r²SCAN single point with band energies, 2 runs (76 atoms, 16 k-points): 26 s (bands at 44 k-points) and 63 s (bands at 70 k-points) on 16 vCPUs.", "r²SCAN+SOC single point with band energies (76 atoms, 16 k-points, with a search for the band edges over many further k-points): 4.2 min on 16 vCPUs (Intel Xeon).", "Together these used 1.8 vCPU-hours."]}}